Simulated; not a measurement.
{"formula": "C16H20N6O8Zn", "space_group": "P-1", "property": "relaxed structure and formation energy", "method": {"name": "r²SCAN+rVV10", "program": "dft", "known_error": "On molecular and organic crystals with hydrogen in our tests, none with a Hubbard U, it put 14 formation energies 0.1 eV per atom below their measured enthalpies, and made volumes 5% too small, on average. Its competing phases and elements may have used any of our builds. Put on one zero, their energies agreed within 0.13 meV per atom in nine of ten, but about one magnetic run in fifty ended in another state."}, "notes": ["The hull is built from a list of measured and predicted phases of these elements, in the same method. Most of those were relaxed by a learned potential and then loosely by DFT, which in a few left the potential's cell as it was.", "The formation energy leaves out zero-point energy, which matters with so much hydrogen, and in our tests those of compounds rich in N–H bonds lay 0.06 to 0.19 eV per atom below their measured enthalpies.", "The cohesive energy is relative to free atoms, and not to free molecules.", "An organic compound can lie far above the hull and still keep, since its bonds change only over high barriers.", "The groups are judged by their atoms' distances, and leave out bonds to metals.", "A label such as C1 counts that element's sites, in the structure's order.", "The formation energy is relative to hcp Zn, graphite, O₂ molecules, N₂ molecules and H₂ molecules.", "Our list of phases has no other structure of this formula, so none was compared.", "In a crystal of molecules, the gap in r²SCAN+rVV10 was typically 35 to 45% narrower than by G₀W₀ in our tests."], "structure": {"cell": {"a": 7.399, "b": 7.495, "c": 8.619, "alpha": 84.87, "beta": 72.45, "gamma": 69.47}, "sites": [["Zn", "1a", 0, 0, 0], ["C", "2i", 0.0621, 0.2422, 0.4399], ["C", "2i", 0.1059, 0.6549, 0.4416], ["C", "2i", 0.1376, 0.7126, 0.2788], ["C", "2i", 0.15, 0.0225, 0.6475], ["C", "2i", 0.1942, 0.0753, 0.4847], ["C", "2i", 0.2753, 0.8411, 0.6953], ["C", "2i", 0.3144, 0.5955, 0.1508], ["C", "2i", 0.3702, 0.9512, 0.3691], ["O", "2i", 0.1762, 0.4509, 0.7978], ["O", "2i", 0.224, 0.7886, 0.8442], ["O", "2i", 0.2189, 0.1317, 0.0017], ["O", "2i", 0.4244, 0.9881, 0.22], ["N", "2i", 0.0106, 0.872, 0.2358], ["N", "2i", 0.4339, 0.7295, 0.5872], ["N", "2i", 0.4743, 0.7902, 0.4305], ["H", "2i", 0.0898, 0.2884, 0.3147], ["H", "2i", 0.1651, 0.3725, 0.894], ["H", "2i", 0.1959, 0.5647, 0.8277], ["H", "2i", 0.217, 0.5285, 0.4705], ["H", "2i", 0.2701, 0.0935, 0.0972], ["H", "2i", 0.2653, 0.5114, 0.0849], ["H", "2i", 0.3793, 0.6852, 0.0616], ["H", "2i", 0.3447, 0.0865, 0.9105], ["H", "2i", 0.4013, 0.3046, 0.6494], ["H", "2i", 0.4267, 0.4968, 0.2041]], "relaxed_in": "r²SCAN+rVV10", "before_relaxation": {"source": "a measured one from the Crystallography Open Database", "space_group": "P-1", "cell": {"a": 7.614, "b": 7.764, "c": 8.78, "alpha": 84.07, "beta": 71.7, "gamma": 67.98}, "sites": [["Zn", "1a", 0, 0, 0], ["C", "2i", 0.0631, 0.2381, 0.4427], ["C", "2i", 0.1026, 0.6576, 0.4405], ["C", "2i", 0.1345, 0.7121, 0.2796], ["C", "2i", 0.148, 0.0235, 0.6485], ["C", "2i", 0.1924, 0.0729, 0.4887], ["C", "2i", 0.271, 0.8432, 0.6972], ["C", "2i", 0.3107, 0.5939, 0.1541], ["C", "2i", 0.368, 0.9483, 0.3738], ["O", "2i", 0.1797, 0.4535, 0.7971], ["O", "2i", 0.2164, 0.7942, 0.8449], ["O", "2i", 0.2205, 0.1199, 0.0013], ["O", "2i", 0.4212, 0.9827, 0.227], ["N", "2i", 0.011, 0.8702, 0.2354], ["N", "2i", 0.4282, 0.7318, 0.5924], ["N", "2i", 0.4702, 0.7912, 0.4357], ["H", "2i", 0.0888, 0.2759, 0.3366], ["H", "2i", 0.181, 0.399, 0.863], ["H", "2i", 0.187, 0.544, 0.818], ["H", "2i", 0.194, 0.5506, 0.4682], ["H", "2i", 0.257, 0.086, 0.081], ["H", "2i", 0.3046, 0.4729, 0.1526], ["H", "2i", 0.3119, 0.6499, 0.0512], ["H", "2i", 0.324, 0.08, 0.924], ["H", "2i", 0.4245, 0.2819, 0.6308], ["H", "2i", 0.4295, 0.5827, 0.1776]]}}, "values": {"formation_energy_eV_per_atom": -0.433, "energy_above_hull_meV_per_atom": 169, "cohesive_energy_eV_per_atom": 4.81, "band_gap_eV": 2.27, "gap_is_direct": false, "least_direct_gap_eV": 2.31, "density_g_per_cm3": 1.91, "volume_Å3_per_atom": 8.37, "magnetic_order": "none", "covalent_groups_of_non_metals_per_formula_unit": {"C8H6N3O2": 2, "H2O": 4}, "dimensions_of_bonding": 0, "is_polar": false, "nearest_neighbours_Å": {"O–H": 0.97, "N–H": 1.04, "C–H": 1.08, "C–O": 1.26, "C–N": 1.32, "C–C": 1.37, "Zn–O": 2.06}, "neighbours": {"Zn": "4 O (2 at 2.06 and 2 at 2.18 Å) and 2 N at 2.18 Å [ZnO₄N₂ octahedron, angles 79 to 101°]", "C1 and C2": "1 H at 1.08 Å and 2 C at 1.37 to 1.41 Å (C–C–C 118 to 120°)", "C3 and C4": "1 N at 1.34 to 1.35 Å and 2 C at 1.39 to 1.48 Å", "C5": "3 C (1 at 1.39, 1 at 1.40 and 1 at 1.45 Å)", "C6 and C8": "1 O at 1.26 to 1.29 Å, 1 N at 1.32 to 1.35 Å and 1 C at 1.45 to 1.46 Å", "C7": "3 H (2 at 1.09 and 1 at 1.10 Å) and 1 C at 1.48 Å", "O1": "2 H at 0.97 and 0.98 Å (107° apart)", "O2": "1 C at 1.29 Å and 1 Zn at 2.06 Å (C–O–Zn 114°)", "O3": "2 H at 0.99 Å (102° apart) and 1 Zn at 2.18 Å", "O4": "1 C at 1.26 Å", "N1": "2 C at 1.34 and 1.35 Å (119° apart) and 1 Zn at 2.18 Å", "N2": "1 C at 1.32 Å and 1 N at 1.36 Å (C–N–N 117°)", "N3": "1 H at 1.04 Å, 1 C at 1.35 Å and 1 N at 1.36 Å (C–N–N 128°)", "H1, H4, H6, H7 and H10": "1 C at 1.08 to 1.10 Å", "H2 and H3": "1 O at 0.97 to 0.98 Å, facing 1 O at 1.78 to 1.92 Å (O–H···O 153 to 169°)", "H5 and H8": "1 O at 0.99 Å, facing 1 O at 1.67 to 1.73 Å (O–H···O 163 to 170°)", "H9": "1 N at 1.04 Å, facing 1 O at 1.82 Å (N–H···O 174°)"}, "lowest_mixture_of_other_formulas": [{"formula": "NH4CH2O2N", "space_group": "Ibam", "share_of_atoms": 0.539, "formation_energy_eV_per_atom": -0.731, "structure_is_from": "the Materials Project"}, {"formula": "C", "share_of_atoms": 0.255}, {"formula": "(NH4)2CO3·H2O", "space_group": "Pnma", "share_of_atoms": 0.167, "formation_energy_eV_per_atom": -0.855, "structure_is_from": "OQMD"}, {"formula": "ZnO", "space_group": "P6_3mc", "share_of_atoms": 0.039, "formation_energy_eV_per_atom": -1.665, "structure_is_from": "the Materials Project"}], "energy_above_that_mixture_meV_per_atom": 169}, "measured": ["The calculation began from the structure of COD 7018001 (Jin et al., Dalton transactions, 2012, doi:10.1039/c1dt11846c)."], "notes_on_the_results": {"notes": ["DFT reaches this structure both by itself and after a learned potential has taken the relaxation's first steps. No distortion of lower symmetry was looked for, except any that an order of spins or orbitals brings, so the crystal may be unstable against one.", "Its volume ends 7% smaller than in the measured structure from which it began. The calculation leaves out thermal and zero-point expansion.", "The strongest bonds, judged by their lengths, form separate ZnC₁₆O₆N₆H₁₆ and H₂O groups, and the shortest contact between those is O–H at 1.67 Å. That joins two of one kind of part, and not parts of different kinds. Between atoms other than H it is O–O at 2.65 Å.", "No moments survive from a start with parallel spins.", "The band gap is indirect, from the zone-boundary point k = (0.5, 0.5, 0) to the zone-boundary point k = (0.5, 0, 0). The least direct gap lies at a point near k = (0.57, 0.12, 0.18). Here k is in the reciprocal axes of the conventional cell."]}, "run_times": {"relaxation_and_ground_state": ["The learned potential PET-MAD, first guess at the structure, which DFT may not use (51 atoms): 70 s on 4 vCPUs (AMD EPYC).", "r²SCAN+rVV10 single point, 2 runs (51 atoms, 3×3×3 k-mesh, spin-polarised): 11 to 21 s each on 16 vCPUs.", "r²SCAN+rVV10 relaxation, 3 runs (51 atoms): from 21 s (100 k-points, 2 steps) to 29 s (3×3×3 k-mesh, 13 steps) on 16 vCPUs, summing to 75 s.", "r²SCAN+rVV10 single point with band energies, 4 runs (51 atoms, 3×3×3 k-mesh): from 8 s (bands at 15 k-points) to 24 s (bands at 115 k-points) on 16 vCPUs (AMD EPYC), summing to 53 s.", "Together these used 47 vCPU-minutes."]}}